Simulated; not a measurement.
{"formula": "Ba2MgMo4O10(SeO3)4", "space_group": "P1", "property": "relaxed structure and formation energy", "method": {"name": "r²SCAN+U (U = 2.7 eV on Mo)", "program": "dft", "known_error": "On oxides and halides with a U in our tests, it missed measured formation enthalpies by 0.03 eV per atom and volumes by 1% on average. Its competing phases and elements may have used any of our builds. Put on one zero, their energies agreed within 0.13 meV per atom in nine of ten, but about one magnetic run in fifty ended in another state."}, "notes": ["DFT took every step of the relaxation. No distortion of lower symmetry was looked for, except any that an order of spins or orbitals brings, so the crystal may be unstable against one.", "The hull is built from a list of measured and predicted phases of these elements, in the same method. Most of those were relaxed by a learned potential and then loosely by DFT, which in a few left the potential's cell as it was.", "The energies of the metals with a U, and of O₂, F₂ and Cl₂, each have a shift that is fitted to measured formation enthalpies.", "A label such as Ba1 counts that element's sites, in the structure's order.", "The gap in r²SCAN+U may be too narrow, but a U on Mo or W can also open a gap in a crystal that is really a metal.", "r²SCAN+U can choose the wrong magnetic order, or give one to a crystal that really has none.", "A U can give moments to a compound with one d electron that really has none, as it does the metal SrVO₃, and VO₂, whose ions really pair."], "caution": "Some of these results are doubtful; see the notes after them.", "values": {"formation_energy_eV_per_atom": -1.831, "energy_above_hull_meV_per_atom": 84, "band_gap_eV": 1.5, "gap_is_direct": true, "least_direct_gap_eV": 1.5, "density_g_per_cm3": 4.43, "volume_Å3_per_atom": 15.36, "magnetic_order": "ferromagnetic", "kind_of_order_is_decided_in_this_method": false, "net_moment_μB_per_formula_unit": 2.0, "dimensions_of_bonding": 3, "is_polar": true, "nearest_neighbours_Å": {"Se–O": 1.69, "Mo–O": 1.7, "Mg–O": 1.9, "Ba–O": 2.63}, "neighbours": {"Ba1": "10 O at 2.71 to 3.32 Å", "Ba2": "10 O at 2.63 to 3.40 Å [1 more O at 3.99 Å]", "Mg": "4 O at 1.90 to 2.09 Å, 1 Mo at 2.79 Å and 1 Se at 2.84 Å [1 more Se at 3.45 Å]", "Mo1 and Mo3": "6 O at 1.70 to 2.34 Å [MoO₆ octahedron, uneven bonds, angles 76 to 111°]", "Mo2": "6 O (3 at 1.72 to 1.86 and 3 at 2.13 to 2.24 Å) [MoO₆ octahedron, uneven bonds, angles 75 to 103°]", "Mo4": "6 O at 1.71 to 2.22 Å [MoO₆ octahedron, uneven bonds, angles 77 to 103°]", "Se1": "3 O (2 at 1.69 and 1 at 1.70 Å) and 1 Mg at 2.84 Å", "Se2, Se3 and Se4": "3 O at 1.70 to 1.73 Å [SeO₃ trigonal pyramid]", "O1 and O12": "2 Mo at 1.86 to 2.05 Å (123 to 131° apart) and 2 Ba at 3.29 to 3.40 Å", "O2, O4, O5, O8, O9, O11 and O21": "1 Se at 1.69 to 1.73 Å, 1 Mo at 2.07 to 2.24 Å (Se–O–Mo 114 to 133°) and 1 Ba at 2.76 to 2.98 Å", "O3 and O20": "1 Mo at 1.77 to 1.87 Å, 1 Mg at 1.97 to 2.09 Å and 1 Ba at 2.83 to 3.11 Å", "O6, O7, O17 and O18": "1 Se at 1.70 to 1.72 Å and 1 Mo at 2.03 to 2.13 Å (Se–O–Mo 120 to 134°)", "O10, O13, O14, O16 and O22": "1 Mo at 1.70 to 1.72 Å and 1 Ba at 2.63 to 2.79 Å", "O15": "1 Se at 1.73 Å, 1 Mg at 2.00 Å, 1 Mo at 2.34 Å and 1 Ba at 3.04 Å", "O19": "1 Mo at 1.86 Å, 1 Mg at 1.90 Å and 1 Ba at 2.76 Å"}, "shortest_distances_of_other_pairs_Å": {"Mo–Mo": 3.42, "Ba–Mg": 3.55, "Ba–Se": 3.58}, "lowest_mixture_of_other_formulas": [{"formula": "BaMo2O5(SeO3)2", "space_group": "Cmc2_1", "share_of_atoms": 0.364, "formation_energy_eV_per_atom": -1.803, "structure_is_from": "the Materials Project"}, {"formula": "MgSe2O5", "space_group": "Pbcn", "share_of_atoms": 0.242, "formation_energy_eV_per_atom": -1.507, "structure_is_from": "the Materials Project"}, {"formula": "BaMoO4", "space_group": "I4_1/a", "share_of_atoms": 0.227, "formation_energy_eV_per_atom": -2.666, "structure_is_from": "the Materials Project"}, {"formula": "MoO3", "space_group": "P2_1/c", "share_of_atoms": 0.151, "formation_energy_eV_per_atom": -1.901, "structure_is_from": "the Materials Project"}, {"formula": "Se", "share_of_atoms": 0.015}], "energy_above_that_mixture_meV_per_atom": 84}, "structure": {"cell": {"a": 7.911, "b": 7.986, "c": 8.887, "alpha": 89.36, "beta": 64.52, "gamma": 90.13}, "sites": [["Ba", "1a", 0, 0, 0], ["Ba", "1a", 0.4665, 0.4899, 0.001], ["Mg", "1a", 0.8699, 0.7166, 0.7256], ["Mo", "1a", 0.1066, 0.4758, 0.7592], ["Mo", "1a", 0.3879, -0.0104, 0.2069], ["Mo", "1a", 0.5976, 0.0062, 0.7802], ["Mo", "1a", 0.8652, 0.4855, 0.1967], ["Se", "1a", 0.1344, 0.6263, 0.4011], ["Se", "1a", 0.3648, 0.1283, 0.5702], ["Se", "1a", 0.5483, 0.6333, 0.5692], ["Se", "1a", 0.9568, 0.1402, 0.4082], ["O", "1a", 0.0487, 0.41, 0.992], ["O", "1a", 0.0778, -0.0256, 0.2905], ["O", "1a", 0.1149, 0.6968, 0.7602], ["O", "1a", 0.1097, 0.5077, 0.2559], ["O", "1a", 0.1643, 0.2236, 0.7112], ["O", "1a", 0.2101, 0.4794, 0.4982], ["O", "1a", 0.2702, 0.0057, 0.4709], ["O", "1a", 0.3377, 0.7243, 0.2794], ["O", "1a", 0.3753, 0.983, 0.7098], ["O", "1a", 0.3617, 0.2006, 0.181], ["O", "1a", 0.4067, 0.4885, 0.7071], ["O", "1a", 0.408, 0.9105, 0.004], ["O", "1a", 0.5525, 0.211, 0.8304], ["O", "1a", 0.613, 0.9773, 0.1875], ["O", "1a", 0.6298, 0.725, 0.7011], ["O", "1a", 0.6607, 0.4347, 0.1852], ["O", "1a", 0.7409, 0.5147, 0.4555], ["O", "1a", 0.7531, 0.0344, 0.5304], ["O", "1a", 0.7978, 0.9324, 0.8205], ["O", "1a", 0.856, 0.4807, 0.7955], ["O", "1a", 0.8877, 0.2273, 0.2686], ["O", "1a", 0.8865, 0.6967, 0.151]], "relaxed_in": "r²SCAN+U (U = 2.7 eV on Mo)", "before_relaxation": {"source": "a calculated one from the Materials Project", "space_group": "P1", "cell": {"a": 8.051, "b": 8.236, "c": 9.013, "alpha": 89.52, "beta": 64.37, "gamma": 89.44}, "sites": [["Ba", "1a", 0, 0, 0], ["Ba", "1a", 0.4616, 0.486, 0.0062], ["Mg", "1a", 0.8602, 0.7239, 0.7442], ["Mo", "1a", 0.1082, 0.4919, 0.7619], ["Mo", "1a", 0.3896, 0.0007, 0.2087], ["Mo", "1a", 0.6002, 0.0175, 0.7756], ["Mo", "1a", 0.8694, 0.5009, 0.2032], ["Se", "1a", 0.1317, 0.6423, 0.4025], ["Se", "1a", 0.3614, 0.14, 0.5716], ["Se", "1a", 0.5461, 0.6457, 0.5771], ["Se", "1a", 0.9536, 0.1576, 0.4072], ["O", "1a", 0.0527, 0.4298, 0.9961], ["O", "1a", 0.0844, 0.0016, 0.2809], ["O", "1a", 0.0973, 0.712, 0.7872], ["O", "1a", 0.1091, 0.5032, 0.2716], ["O", "1a", 0.1636, 0.2379, 0.714], ["O", "1a", 0.2217, 0.5143, 0.5052], ["O", "1a", 0.2667, 0.0178, 0.4729], ["O", "1a", 0.3284, 0.7377, 0.2694], ["O", "1a", 0.3758, 0.9961, 0.7089], ["O", "1a", 0.3854, 0.2122, 0.1847], ["O", "1a", 0.4011, 0.5073, 0.7179], ["O", "1a", 0.4087, 0.9358, 0.0019], ["O", "1a", 0.5593, 0.2229, 0.8228], ["O", "1a", 0.6141, 0.9683, 0.1874], ["O", "1a", 0.629, 0.7363, 0.7081], ["O", "1a", 0.6689, 0.4694, 0.1781], ["O", "1a", 0.7343, 0.5224, 0.4645], ["O", "1a", 0.7574, 0.0441, 0.5249], ["O", "1a", 0.7978, 0.9439, 0.82], ["O", "1a", 0.8619, 0.4859, 0.7907], ["O", "1a", 0.88, 0.2445, 0.2698], ["O", "1a", 0.902, 0.7107, 0.1682]]}}, "notes_on_the_results": {"notes": ["The lowest orders that were compared lie within 1 meV per magnetic atom of each other, so in this method the crystal would order only below about 10 K, if at all, unless other pairs of spins couple more strongly.", "Through its 10 O, each Ba shares edges with 1 Mg, 4 Mo and 2 Se, and corners with 2 Ba and 4 Mo. Through its 4 O, Mg shares edges with 2 Ba and 2 Mo, and a corner with 1 Se. Through their 6 O, Mo1 and Mo3 each share edges with 2 Ba and 1 Mg, and corners with 2 Ba, 1 Mo (Mo–O–Mo 123 to 131°) and 3 Se. Through their 6 O, Mo2 and Mo4 each share edges with 2 Ba, and corners with 2 Ba, 1 Mo (Mo–O–Mo 123 to 131°) and 3 Se. Through their 3 O, Se1, Se2 and Se4 each share an edge with 1 Ba, and corners with 3 Mo. Through its 3 O, Se3 shares an edge with 1 Ba, and corners with 1 Mg and 3 Mo.", "Started from a learned potential's guess instead, DFT ends with 11 of the 33 atoms over 0.15 Å from the places that are given, by up to 0.35 Å for O, and with other spins. That is 21 meV lower for all 33 atoms together.", "The formation energy is relative to bcc Ba, hcp Mg, Mo's fitted energy, trigonal Se and O₂'s fitted energy.", "Another structure of this formula, one from the Materials Project in space group P1 too but with its atoms arranged differently, lies 16 meV per atom below the crystal. That structure has a formation energy of −1.846 eV per atom and 15.2 Å³ per atom, and is listed with 33 atoms in its primitive cell. On its own mesh of k-points, that structure's gap is 1.9 eV in r²SCAN+U (a full calculation may find another magnetic order, and a gap that differs by about 1 eV).", "The MoO₃ in the mixture lies 29 meV per atom below a measured form, which is in space group Pnma (COD 9014987).", "The magnetic order is undecided, since the lowest states are too close to rank with confidence.", "Occupations of the d shells' natural orbitals, out of 1 for each spin, with U = 2.7 eV on Mo: Mo1, majority 0.96, 0.41, 0.36, 0.34, 0.33 and minority 0.38, 0.36, 0.30, 0.29, 0.24; Mo2, majority 0.42, 0.41, 0.40, 0.39, 0.35 and minority 0.42, 0.40, 0.39 × 2, 0.34; Mo3, majority 0.95, 0.41, 0.39, 0.36, 0.33 and minority 0.38, 0.36, 0.32, 0.31, 0.19; Mo4, majority 0.42, 0.41, 0.40, 0.39, 0.34 and minority 0.42, 0.40, 0.39, 0.38, 0.34.", "The electrons with a U may settle in several states, and this is the lowest that a search found in this cell.", "The band gap is direct, at the zone-boundary point k = (0.5, −0.5, 0). Both edges of the gap belong to the majority spin. The valence bands are as high at the zone-boundary point k = (0.5, 0, 0), to within 0.01 eV. The conduction bands are as low at the zone-boundary point k = (0, 0.5, 0), to within 0.01 eV. Here k is in the reciprocal axes of the conventional cell."]}, "run_times": {"relaxation_and_ground_state": ["The learned potential PET-MAD, first guess at the structure, which DFT may not use (33 atoms): 16 s on 4 vCPUs (Intel Xeon).", "r²SCAN+U single point, 58 runs: from 12 s (33 atoms, 12 k-points, spin-polarised, light settings) to 4.0 min (66 atoms, 40 k-points, spin-polarised) on 16 vCPUs, summing to 56 min.", "r²SCAN+U search for the lowest filling of the orbitals, 3 runs (33 atoms, 8 k-points, spin-polarised, light settings): 93 s to 10 min each on 4 vCPUs (Intel Xeon), summing to 14 min.", "r²SCAN+U search for the lowest filling of the orbitals (33 atoms, 8 k-points, spin-polarised, light settings): 2.7 min on 16 vCPUs (Intel Xeon).", "r²SCAN+U relaxation, 3 runs (33 atoms, spin-polarised): from 87 s (18 k-points, 15 steps) to 6.5 min (48 k-points, 18 steps) on 16 vCPUs, summing to 9.9 min.", "r²SCAN+U single point with band energies, 2 runs (33 atoms, 80 k-points, spin-polarised): 4.6 min (bands at 86 k-points) and 4.8 min (bands at 107 k-points) on 16 vCPUs (Intel Xeon).", "Together these used 22 vCPU-hours."]}}